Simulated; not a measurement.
{"series": "Permittivity and gap: a (100) superlattice of anatase TiO₂ and HfO₂, stress-free", "what_changes": "the number of planes of each", "about": "These values are gathered from the members' own records, and the series may have further members that aren't given here. A pair of members is compared in the methods that have both. The methods disagree on it if two put it in opposite orders, each by more than any stated margin, and it's otherwise too close to tell if one is within that margin. Signs are counted likewise. A percentage is null where the mean size is within the margin. Agreement between methods doesn't show that they're right.", "quantities": [{"quantity": "1000 over the mean static permittivity", "methods_and_checks": [{"for": ["TiO₂ alone"], "about": "DFT in VASP at 0 K, in small ordered cells, from structures that the learned potential PET-MAD proposed. Each functional has its own relaxations. A ferroelectric cell's permittivity is that of one frozen domain. So a dopant or strain that makes it more polar can lower it here, and yet raise it at room temperature, by bringing the Curie point nearer. No such permittivity has a check against measurements. Of the checks against measurements that bear on such cells, r²SCAN+rVV10 passed 1 and missed 2, as the members' records say."}, {"for": ["3 and 1", "2 and 1", "1 and 1", "2 and 2"], "about": "DFT in VASP at 0 K, in small ordered cells, from structures that the learned potential PET-MAD proposed. Each functional has its own relaxations. A ferroelectric cell's permittivity is that of one frozen domain. So a dopant or strain that makes it more polar can lower it here, and yet raise it at room temperature, by bringing the Curie point nearer. No such permittivity has a check against measurements. Of the checks against measurements that bear on such cells, r²SCAN+rVV10 passed 1 and missed 2, as the members' records say. None was of a superlattice."}], "members": [{"member": "TiO₂ alone", "r²SCAN+rVV10": 21.0, "PBEsol": 19.3, "LDA": 22.4}, {"member": "3 and 1", "r²SCAN+rVV10": 17.0, "PBEsol": 15.5, "LDA": 20.0}, {"member": "2 and 1", "note": "Its own record lists a doubt.", "r²SCAN+rVV10": 18.3, "PBEsol": 15.7, "LDA": 23.3}, {"member": "1 and 1", "r²SCAN+rVV10": 35.1, "PBEsol": 32.6, "LDA": 35.1}, {"member": "2 and 2", "note": "Its own record lists a doubt.", "r²SCAN+rVV10": 21.0, "PBEsol": 26.8, "LDA": 23.9}], "agreement": {"margin": 0.5, "all methods": {"on_each_member's_sign": {"agree": 5, "disagree": 0}, "on_each_pair's_order": {"agree": 7, "disagree": 1, "too_close_to_tell": 2}}, "PBEsol against r²SCAN+rVV10": {"on_each_member's_sign": {"agree": 5, "disagree": 0}, "on_each_pair's_order": {"agree": 8, "disagree": 0, "too_close_to_tell": 2}, "mean_difference": -0.5, "mean_absolute_difference_as_percent_of_the_mean_size": 12.5, "mean_absolute_difference_in_changes_between_members_as_percent_of_their_mean_size": 45.8}, "LDA against r²SCAN+rVV10": {"on_each_member's_sign": {"agree": 5, "disagree": 0}, "on_each_pair's_order": {"agree": 8, "disagree": 1, "too_close_to_tell": 1}, "mean_difference": 2.46, "mean_absolute_difference_as_percent_of_the_mean_size": 10.9, "mean_absolute_difference_in_changes_between_members_as_percent_of_their_mean_size": 29.8}}}, {"quantity": "the gap, in eV", "methods_and_checks": [{"for": ["TiO₂ alone"], "about": "DFT in VASP at 0 K, in small ordered cells, from structures that the learned potential PET-MAD proposed. Each functional has its own relaxations, but for the hybrids and any G₀W₀, which are on the r²SCAN+rVV10 structures. Of the checks against measurements that bear on such cells, HSE06 passed 1 and missed none, as the members' records say."}, {"for": ["3 and 1", "2 and 1", "1 and 1", "2 and 2"], "about": "DFT in VASP at 0 K, in small ordered cells, from structures that the learned potential PET-MAD proposed. Each functional has its own relaxations, but for the hybrids and any G₀W₀, which are on the r²SCAN+rVV10 structures. Of the checks against measurements that bear on such cells, HSE06 passed 1 and missed none, as the members' records say. None was of a superlattice."}], "members": [{"member": "TiO₂ alone", "r²SCAN+rVV10": 2.55, "PBEsol": 2.14, "LDA": 2.11, "HSE06": 3.69, "dielectric-dependent hybrid": 3.5, "G₀W₀": 3.91}, {"member": "3 and 1", "r²SCAN+rVV10": 2.55, "PBEsol": 2.17, "LDA": 2.16, "HSE06": 3.7, "dielectric-dependent hybrid": 3.67}, {"member": "2 and 1", "note": "Its own record lists a doubt.", "r²SCAN+rVV10": 2.76, "PBEsol": 2.36, "LDA": 2.37, "HSE06": 3.92, "dielectric-dependent hybrid": 3.94}, {"member": "1 and 1", "r²SCAN+rVV10": 2.91, "PBEsol": 2.55, "LDA": 2.46, "HSE06": 4.08, "dielectric-dependent hybrid": 4.32}, {"member": "2 and 2", "note": "Its own record lists a doubt.", "r²SCAN+rVV10": 3.17, "PBEsol": 2.79, "LDA": 2.75, "HSE06": 4.36, "dielectric-dependent hybrid": 4.54}], "agreement": {"margin": 0.02, "all methods": {"on_each_member's_sign": {"agree": 5, "disagree": 0}, "on_each_pair's_order": {"agree": 9, "disagree": 0, "too_close_to_tell": 1}}, "PBEsol against r²SCAN+rVV10": {"on_each_member's_sign": {"agree": 5, "disagree": 0}, "on_each_pair's_order": {"agree": 9, "disagree": 0, "too_close_to_tell": 1}, "mean_difference": -0.386, "mean_absolute_difference_as_percent_of_the_mean_size": 13.8, "mean_absolute_difference_in_changes_between_members_as_percent_of_their_mean_size": 7.5}, "LDA against r²SCAN+rVV10": {"on_each_member's_sign": {"agree": 5, "disagree": 0}, "on_each_pair's_order": {"agree": 9, "disagree": 0, "too_close_to_tell": 1}, "mean_difference": -0.418, "mean_absolute_difference_as_percent_of_the_mean_size": 15.0, "mean_absolute_difference_in_changes_between_members_as_percent_of_their_mean_size": 10.6}, "HSE06 against r²SCAN+rVV10": {"on_each_member's_sign": {"agree": 5, "disagree": 0}, "on_each_pair's_order": {"agree": 9, "disagree": 0, "too_close_to_tell": 1}, "mean_difference": 1.16, "mean_absolute_difference_as_percent_of_the_mean_size": 41.7, "mean_absolute_difference_in_changes_between_members_as_percent_of_their_mean_size": 7.5}, "dielectric-dependent hybrid against r²SCAN+rVV10": {"on_each_member's_sign": {"agree": 5, "disagree": 0}, "on_each_pair's_order": {"agree": 9, "disagree": 0, "too_close_to_tell": 1}, "mean_difference": 1.21, "mean_absolute_difference_as_percent_of_the_mean_size": 43.3, "mean_absolute_difference_in_changes_between_members_as_percent_of_their_mean_size": 73.1}}}, {"quantity": "1000 over the static permittivity normal to the layers", "methods_and_checks": ["DFT in VASP at 0 K, in small ordered cells, from structures that the learned potential PET-MAD proposed. Each functional has its own relaxations. A ferroelectric cell's permittivity is that of one frozen domain. So a dopant or strain that makes it more polar can lower it here, and yet raise it at room temperature, by bringing the Curie point nearer. No such permittivity has a check against measurements. Of the checks against measurements that bear on such cells, r²SCAN+rVV10 passed 1 and missed 2, as the members' records say. None was of a superlattice."], "members": [{"member": "3 and 1", "r²SCAN+rVV10": 11.8, "PBEsol": 10.7, "LDA": 14.1}, {"member": "2 and 1", "note": "Its own record lists a doubt.", "r²SCAN+rVV10": 20.4, "PBEsol": 19.1, "LDA": 24.3}, {"member": "1 and 1", "r²SCAN+rVV10": 44.5, "PBEsol": 44.8, "LDA": 37.9}, {"member": "2 and 2", "note": "Its own record lists a doubt.", "r²SCAN+rVV10": 41.6, "PBEsol": 40.4, "LDA": 42.1}], "agreement": {"margin": 0.5, "all methods": {"on_each_member's_sign": {"agree": 4, "disagree": 0}, "on_each_pair's_order": {"agree": 5, "disagree": 1}}, "PBEsol against r²SCAN+rVV10": {"on_each_member's_sign": {"agree": 4, "disagree": 0}, "on_each_pair's_order": {"agree": 6, "disagree": 0}, "mean_difference": -0.825, "mean_absolute_difference_as_percent_of_the_mean_size": 3.3, "mean_absolute_difference_in_changes_between_members_as_percent_of_their_mean_size": 4.1}, "LDA against r²SCAN+rVV10": {"on_each_member's_sign": {"agree": 4, "disagree": 0}, "on_each_pair's_order": {"agree": 5, "disagree": 1}, "mean_difference": 0.025, "mean_absolute_difference_as_percent_of_the_mean_size": 11.2, "mean_absolute_difference_in_changes_between_members_as_percent_of_their_mean_size": 27.9}}}, {"quantity": "the permittivity between fields of ±1 MV/cm normal to the layers", "methods_and_checks": ["DFT in VASP at 0 K, in small ordered cells, from structures that the learned potential PET-MAD proposed. Each functional has its own relaxations. Of the checks against measurements that bear on such cells, r²SCAN+rVV10 passed none and missed 1, as the members' records say. None was of a superlattice."], "members": [{"member": "3 and 1", "r²SCAN+rVV10": 80.3, "PBEsol": 94.0, "LDA": 66.5}, {"member": "2 and 1", "note": "Its own record lists a doubt.", "r²SCAN+rVV10": 48.4, "PBEsol": 51.5, "LDA": 40.9}, {"member": "1 and 1", "r²SCAN+rVV10": 22.6, "PBEsol": 22.4, "LDA": 26.8}, {"member": "2 and 2", "note": "Its own record lists a doubt.", "r²SCAN+rVV10": 24.0, "PBEsol": 24.8, "LDA": 23.7}], "agreement": {"margin": 2.0, "all methods": {"on_each_member's_sign": {"agree": 4, "disagree": 0}, "on_each_pair's_order": {"agree": 5, "disagree": 1}}, "PBEsol against r²SCAN+rVV10": {"on_each_member's_sign": {"agree": 4, "disagree": 0}, "on_each_pair's_order": {"agree": 5, "disagree": 0, "too_close_to_tell": 1}, "mean_difference": 4.35, "mean_absolute_difference_as_percent_of_the_mean_size": 10.2, "mean_absolute_difference_in_changes_between_members_as_percent_of_their_mean_size": 22.3}, "LDA against r²SCAN+rVV10": {"on_each_member's_sign": {"agree": 4, "disagree": 0}, "on_each_pair's_order": {"agree": 5, "disagree": 0, "too_close_to_tell": 1}, "mean_difference": -4.35, "mean_absolute_difference_as_percent_of_the_mean_size": 14.7, "mean_absolute_difference_in_changes_between_members_as_percent_of_their_mean_size": 31.0}}}]}